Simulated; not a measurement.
{"formula": "HfTi2Si2", "space_group": "P4/mbm", "property": "plasma frequency and Fermi velocity", "method": {"name": "r²SCAN", "program": "The DFT code and BoltzTraP2 26.3.1", "known_error": "In our tests on 28 metals, its plasma frequencies missed the measured ones by 13% in the median and were mostly too high, most of all in the magnets Fe and FeSn, at 1.7 and 2.6 times the measured."}, "notes": ["BoltzTraP2 interpolated the bands from 140 irreducible k-points. The sums over the Fermi surface are at 300 K, without spin–orbit coupling. The plasma frequency is Drude's, unscreened. All electrons are taken to have one mean free path λ, which isn't calculated. Correlations that make electrons heavier are left out."], "structure": {"cell": {"a": 6.879, "c": 3.387}, "sites": [["Hf", "2a", 0, 0, 0], ["Ti", "4h", 0.1718, 0.6718, 0.5], ["Si", "4g", 0.3762, 0.8762, 0]], "relaxed_in": "r²SCAN", "starting_structure": "a calculated one from the Open Quantum Materials Database"}, "values": {"plasma_frequency_eV": 3.77, "rms_fermi_velocity_1e5_m_per_s": 3.44, "resistivity_times_mean_free_path_1e-16_ohm_m2": 12.5, "lowest_plasma_frequency_eV": 3.06, "highest_plasma_frequency_eV": 4.9, "resistivity_times_mean_free_path_along_best_axis_1e-16_ohm_m2": 7.63, "resistivity_times_mean_free_path_along_worst_axis_1e-16_ohm_m2": 18.4}, "ground_state": {"method": "r²SCAN", "program": "dft", "energy_above_hull_meV_per_atom": 83, "magnetic_order": "none"}, "notes_on_the_results": {"notes": ["The plasma frequency is 3.06 eV in the ab plane and 4.90 along c, with a root mean square of 3.77. On their own k-mesh, these sums have 0.74 states per eV and atom at the Fermi level.", "The resistivity times λ is 18.4 × 10⁻¹⁶ Ω m² in the ab plane and 7.63 along c, with a harmonic mean of 12.5."]}, "run_times": {"this_property": ["r²SCAN single point with band energies (10 atoms, 256 k-points, bands at 60 k-points): 14 s on 4 vCPUs (AMD EPYC).", "r²SCAN single point with band energies, 2 runs (10 atoms, 256 k-points): 9 s (bands at 140 k-points) and 42 s (bands at 320 k-points) on 16 vCPUs.", "BoltzTraP2, band interpolation and Boltzmann transport, 2 runs (10 atoms, 7 bands): 2 s (60 irreducible k-points) and 3 s (140 irreducible k-points) on 4 vCPUs (AMD EPYC).", "Together these used 15 vCPU-minutes."]}}